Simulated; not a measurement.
{"material": "amorphous SiO₂/largely crystalline HfO₂ with an oxide layer of 50% Al and 50% Lu", "family": "dipole layers between amorphous silica and largely crystalline hafnia", "design": {"dopant": "Al", "codopant": "Lu", "share": 50}, "added_cations_1e14_per_cm2": {"Al": 3.63, "Lu": 3.63}, "method": "Learned potentials made this structure. NEP89 quenched the two films, and PET-MAD relaxed them, and then, with every mass set to 25 u, melted the middle of the stack at 5000 K, held it at 3200 K for 4.5 ps, cooled it to 1400 K in 9 ps and then to 100 K, and relaxed it. r²SCAN at 500 eV (PAW, Γ point, dipole correction) then relaxed it for up to 12 steps, towards 0.12 eV/Å. Atoms tagged 0 stayed where the potentials put them, and those tagged 2 moved as one body. The undoped stacks' and crystalline oxides' values were calculated beforehand in the DFT code, with the same PAW files. A threshold shift is the vacuum step of a blank, which is the same stack with a layer of HfO₂, less this stack's.", "check_against_measurements": "This method missed its check: for six elements, differences between mean shifts were 0.32 V off, where 0.25 was allowed and predicting no change gives 0.44. That supports a large change's direction, and not its size. The other quantities are unchecked. Measured with Al alone, in other stacks: +40 mV for each 10¹⁴/cm² (Suarez-Segovia et al., IEEE Electron Device Letters), and +0.12 V for 0.56 nm of its oxide (Zheng et al., IEEE Transactions on Electron Devices, 2022). No measured shift was compared for Lu.", "limits": "There is no silicon channel, gate metal or fixed charge, and the layer was put at the interface by hand. The potentials have no explicit long-range electrostatics. PET-MAD's energies favour large dipoles more than r²SCAN's do, so it probably exaggerates differences between layers. The slab's free faces can set its gap. The melt's height is fixed by an assumed volume for each oxide, which the added thickness mostly repeats.", "note": "This is one small glass. Its step scatters from glass to glass by 0.6 to 1.2 V, depending on the layer, so only the mean of many is a prediction. A state's shares are as the DFT code divides it among the atoms, and another division would give other shares.", "zero_of_the_shifts": "The blank only adds HfO₂ to HfO₂, which should shift nothing, yet its vacuum step lies 0.26 ± 0.05 V from that of the stack with no layer, for an unknown cause. So the zero of these shifts is unsure by about that much, and those from the blank were mostly more negative than the measured ones. This layer's mean shift is negative from the blank and positive from the stack with no layer, so the calculation doesn't show which way it moves a threshold.", "threshold_shift_of_all_cells_V": {"mean": -0.135, "standard_error": 0.084, "cells": 128, "mean_from_the_stack_with_no_layer": 0.13}, "r2SCAN": {"vacuum_step_hafnia_less_silica_eV": -2.885, "slab_gap_eV": 3.449, "highest_filled_state_shares": {"O": 0.91, "Si": 0.03, "Hf": 0.0, "Lu": 0.06, "Al": 0.0}, "lowest_empty_state_shares": {"O": 0.39, "Si": 0.0, "Hf": 0.6, "Lu": 0.0, "Al": 0.0}, "threshold_shift_V": 1.424, "largest_force_left_eV_per_angstrom": 0.242, "dopants": {"Al": {"effective_coordination_number": 4.38, "oxygen_bond_angstrom": 1.806, "share_of_its_oxygens_on_Si": 0.38, "share_of_its_oxygens_on_Hf": 0.62}, "Lu": {"effective_coordination_number": 5.65, "oxygen_bond_angstrom": 2.22, "share_of_its_oxygens_on_Si": 0.53, "share_of_its_oxygens_on_Hf": 0.53}}, "Si_O_Si_bridges": 39, "oxygens_on_one_Si": 18, "O_O_bonds": 0}, "structure_from_the_learned_potentials": {"cell_angstrom": [10.5, 10.5, 29.0], "elements": "O Si O O O O O O O O O O O Si Si Si O O Si Si O O O O Si Si O Si Si O Si O Si O O O O Si O Si Si O O O Si O O O O O Si O O O O O O O Si O Si O Si O O Si Si Si Si O O O Hf O O Hf Hf O O O O O O O O O O O O Hf O O O Hf O Hf O O O O O O Hf O Hf O O Hf Hf Hf O O Hf O O O Hf Hf O O O O Hf O Hf Hf O Hf O Hf O Hf O O Hf Hf O O O Hf O O O Hf O Lu Al Lu O O Al O O Al O Lu Al O O O Lu O O O", "tags": "01100111000100001100110111110001100100111000001010010110000111100011001111121122222111212221111211212221112211212222112211212122112221122211121211111111111111111111", "positions_angstrom": [[9.02, 7.674, 6.229], [9.837, 7.5, 11.619], [3.513, 10.073, 14.184], [6.569, 7.898, 8.839], [5.704, 0.952, 7.881], [1.995, 9.507, 9.989], [7.023, 4.199, 12.123], [4.645, 0.292, 11.013], [7.184, 9.766, 6.291], [5.627, 4.313, 5.663], [6.888, 3.154, 7.548], [1.04, 3.76, 11.574], [9.786, 10.264, 6.188], [10.114, 6.482, 6.567], [3.222, 9.884, 6.509], [6.782, 3.162, 5.919], [9.742, 5.915, 12.072], [10.137, 7.844, 15.725], [4.653, 4.762, 6.929], [9.652, 3.538, 6.203], [5.938, 6.207, 10.68], [3.04, 7.2, 10.958], [3.261, 10.345, 8.061], [5.952, 2.307, 9.92], [6.235, 5.565, 12.159], [1.991, 7.858, 9.95], [2.328, 1.775, 9.93], [6.817, 5.816, 14.968], [9.175, 4.836, 8.825], [6.327, 1.685, 5.429], [5.993, 0.391, 6.357], [7.117, 10.238, 10.079], [10.045, 8.946, 14.523], [0.166, 2.249, 6.062], [3.303, 5.57, 6.504], [7.055, 6.922, 16.134], [5.41, 5.811, 7.894], [2.508, 6.942, 6.921], [8.571, 9.637, 14.557], [6.121, 0.843, 10.721], [7.739, 8.847, 9.557], [2.224, 7.022, 8.514], [3.272, 8.268, 6.429], [9.987, 6.098, 8.159], [8.67, 9.215, 6.719], [1.891, 0.118, 5.888], [8.51, 8.077, 10.809], [4.352, 3.371, 7.765], [6.666, 1.223, 12.219], [10.084, 5.055, 5.757], [0.534, 0.724, 6.591], [9.538, 4.122, 10.206], [1.067, 7.062, 6.21], [0.685, 10.067, 14.94], [3.277, 4.256, 10.543], [8.748, 9.251, 8.341], [8.274, 3.358, 5.348], [9.363, 3.619, 7.787], [5.638, 2.512, 8.354], [2.838, 2.361, 12.445], [7.367, 10.217, 15.46], [4.68, 5.47, 12.667], [9.981, 4.335, 11.725], [4.597, 10.316, 5.789], [0.81, 0.624, 8.221], [6.348, 6.304, 9.094], [2.414, 2.993, 10.997], [4.441, 8.974, 14.974], [2.168, 0.381, 9.111], [7.698, 5.417, 9.089], [7.451, 9.87, 17.045], [0.502, 7.527, 10.516], [1.588, 5.02, 16.844], [7.09, 8.775, 20.005], [5.318, 8.669, 18.124], [1.902, 0.796, 23.22], [3.378, 7.779, 18.063], [0.276, 4.07, 15.612], [3.651, 7.195, 23.651], [3.651, 10.002, 23.592], [7.15, 10.004, 23.6], [7.153, 1.946, 23.65], [3.651, 4.753, 23.597], [4.504, 6.202, 18.499], [2.999, 4.573, 15.449], [3.651, 3.812, 20.023], [8.891, 4.799, 21.644], [1.671, 6.205, 18.865], [8.9, 7.521, 21.836], [8.9, 0.799, 23.222], [5.4, 10.047, 21.638], [3.473, 8.809, 19.886], [2.732, 2.052, 15.173], [5.521, 4.845, 19.452], [9.005, 8.319, 18.292], [1.902, 6.047, 23.224], [7.314, 5.976, 18.98], [2.131, 3.679, 18.158], [8.89, 10.048, 21.638], [1.58, 9.037, 17.918], [7.149, 4.755, 23.605], [5.4, 4.799, 21.643], [5.402, 0.798, 23.224], [5.94, 9.623, 14.875], [3.603, 2.279, 18.454], [2.167, 0.986, 17.778], [3.651, 1.943, 23.65], [0.152, 3.384, 22.124], [2.311, 0.195, 15.873], [1.627, 10.311, 19.5], [1.899, 4.795, 21.642], [3.648, 9.174, 16.418], [3.653, 8.633, 22.121], [1.902, 2.268, 21.832], [5.401, 7.52, 21.838], [1.899, 10.044, 21.637], [7.094, 7.767, 17.909], [5.415, 10.04, 19.597], [0.149, 10.003, 23.59], [0.152, 7.195, 23.65], [3.82, 0.877, 19.784], [7.043, 0.737, 19.286], [0.152, 8.632, 22.12], [4.762, 1.474, 16.924], [7.151, 3.389, 22.127], [8.905, 9.982, 19.559], [7.153, 7.197, 23.652], [3.652, 3.384, 22.124], [0.176, 3.956, 19.999], [4.495, 3.138, 15.675], [0.153, 1.944, 23.649], [8.9, 6.049, 23.227], [5.404, 2.271, 21.838], [10.357, 0.769, 19.297], [0.232, 7.579, 17.59], [5.402, 6.048, 23.228], [8.901, 2.272, 21.836], [0.15, 4.753, 23.595], [6.892, 6.419, 13.447], [8.834, 4.549, 19.363], [0.17, 8.876, 20.069], [1.901, 7.518, 21.834], [7.464, 1.363, 15.435], [7.151, 8.638, 22.124], [5.328, 3.561, 17.876], [4.42, 1.032, 12.924], [9.21, 4.401, 16.338], [6.989, 1.895, 17.519], [7.912, 4.595, 15.185], [2.359, 5.422, 13.218], [1.856, 4.656, 19.771], [5.383, 2.578, 14.12], [2.076, 6.912, 16.573], [3.227, 5.637, 11.633], [10.16, 8.333, 13.001], [1.496, 3.539, 13.833], [3.845, 5.805, 14.266], [8.563, 3.402, 17.669], [5.359, 5.084, 15.198], [4.274, 7.465, 14.559], [7.534, 2.705, 13.44], [7.182, 3.585, 19.995], [9.94, 5.581, 17.547], [9.611, 3.388, 12.987]]}, "structure_after_r2SCAN": {"cell_angstrom": [10.5, 10.5, 29.0], "elements": "O Si O O O O O O O O O O O Si Si Si O O Si Si O O O O Si Si O Si Si O Si O Si O O O O Si O Si Si O O O Si O O O O O Si O O O O O O O Si O Si O Si O O Si Si Si Si O O O Hf O O Hf Hf O O O O O O O O O O O O Hf O O O Hf O Hf O O O O O O Hf O Hf O O Hf Hf Hf O O Hf O O O Hf Hf O O O O Hf O Hf Hf O Hf O Hf O Hf O O Hf Hf O O O Hf O O O Hf O Lu Al Lu O O Al O O Al O Lu Al O O O Lu O O O", "tags": "01100111000100001100110111110001100100111000001010010110000111100011001111121122222111212221111211212221112211212222112211212122112221122211121211111111111111111111", "positions_angstrom": [[9.02, 7.674, 6.229], [9.798, 7.446, 11.595], [3.612, 10.084, 14.096], [6.569, 7.898, 8.839], [5.704, 0.952, 7.881], [1.946, 9.516, 9.987], [6.942, 4.176, 12.097], [4.61, 0.282, 10.878], [7.184, 9.766, 6.291], [5.627, 4.313, 5.663], [6.888, 3.154, 7.548], [0.98, 3.791, 11.469], [9.786, 10.264, 6.188], [10.114, 6.482, 6.567], [3.222, 9.884, 6.509], [6.782, 3.162, 5.919], [9.655, 5.86, 12.011], [10.068, 7.806, 15.79], [4.653, 4.762, 6.929], [9.652, 3.538, 6.203], [5.894, 6.203, 10.661], [3.072, 7.265, 10.939], [3.261, 10.345, 8.061], [5.962, 2.312, 9.917], [6.152, 5.542, 12.122], [1.984, 7.87, 9.94], [2.326, 1.803, 9.88], [6.674, 5.737, 14.896], [9.175, 4.836, 8.825], [6.327, 1.685, 5.429], [5.993, 0.391, 6.357], [7.138, 10.228, 10.071], [9.957, 8.833, 14.534], [0.166, 2.249, 6.062], [3.303, 5.57, 6.504], [6.941, 6.754, 16.122], [5.41, 5.811, 7.894], [2.508, 6.942, 6.921], [8.514, 9.589, 14.616], [6.104, 0.817, 10.651], [7.74, 8.834, 9.539], [2.224, 7.022, 8.514], [3.272, 8.268, 6.429], [9.987, 6.098, 8.159], [8.67, 9.215, 6.719], [1.891, 0.118, 5.888], [8.502, 8.05, 10.782], [4.352, 3.371, 7.765], [6.585, 1.175, 12.182], [10.084, 5.055, 5.757], [0.534, 0.724, 6.591], [9.432, 4.029, 10.178], [1.067, 7.062, 6.21], [0.608, 9.989, 14.775], [3.219, 4.32, 10.455], [8.748, 9.251, 8.341], [8.274, 3.358, 5.348], [9.363, 3.619, 7.787], [5.638, 2.512, 8.354], [2.79, 2.438, 12.355], [7.372, 10.245, 15.522], [4.596, 5.442, 12.623], [9.902, 4.293, 11.662], [4.597, 10.316, 5.789], [0.81, 0.624, 8.221], [6.348, 6.304, 9.094], [2.368, 3.052, 10.899], [4.425, 8.957, 14.965], [2.168, 0.381, 9.111], [7.698, 5.417, 9.089], [7.65, 10.226, 17.153], [0.52, 7.489, 10.558], [1.37, 4.977, 16.68], [6.726, 8.569, 19.808], [5.139, 8.703, 17.82], [1.58, 0.557, 22.988], [3.222, 7.708, 17.822], [0.079, 4.053, 15.444], [3.329, 6.956, 23.42], [3.329, 9.763, 23.361], [6.828, 9.765, 23.368], [6.831, 1.706, 23.419], [3.33, 4.514, 23.366], [4.639, 6.259, 18.341], [2.838, 4.529, 15.328], [3.346, 3.642, 19.798], [8.57, 4.56, 21.412], [1.444, 6.012, 18.73], [8.578, 7.282, 21.605], [8.579, 0.56, 22.991], [5.078, 9.808, 21.407], [3.3, 8.596, 19.711], [2.571, 2.042, 15.025], [5.259, 4.627, 19.288], [8.552, 8.031, 18.119], [1.58, 5.808, 22.993], [7.092, 5.697, 19.034], [1.842, 3.533, 17.922], [8.568, 9.809, 21.407], [1.42, 8.835, 17.819], [6.827, 4.516, 23.374], [5.078, 4.56, 21.412], [5.081, 0.559, 22.992], [5.952, 9.498, 15.157], [3.263, 2.1, 18.224], [1.826, 0.836, 17.564], [3.329, 1.704, 23.418], [-0.17, 3.145, 21.893], [2.195, 0.174, 15.648], [1.283, 10.157, 19.296], [1.577, 4.556, 21.41], [3.411, 9.137, 16.275], [3.331, 8.394, 21.89], [1.58, 2.03, 21.601], [5.08, 7.281, 21.607], [1.577, 9.805, 21.406], [6.636, 7.342, 17.971], [5.066, 9.925, 19.396], [-0.173, 9.764, 23.358], [-0.17, 6.956, 23.418], [3.425, 0.719, 19.597], [6.687, 0.61, 19.266], [-0.17, 8.393, 21.889], [4.511, 1.336, 16.808], [6.83, 3.15, 21.896], [8.455, 9.83, 19.176], [6.831, 6.958, 23.421], [3.33, 3.145, 21.892], [-0.082, 3.684, 19.796], [4.333, 3.111, 15.548], [-0.169, 1.705, 23.418], [8.578, 5.81, 22.996], [5.082, 2.032, 21.607], [10.033, 0.546, 19.165], [-0.056, 7.457, 17.738], [5.08, 5.809, 22.997], [8.58, 2.033, 21.605], [-0.172, 4.514, 23.364], [6.792, 6.399, 13.412], [8.597, 4.299, 19.185], [-0.155, 8.575, 19.748], [1.579, 7.279, 21.603], [7.3, 1.37, 15.339], [6.829, 8.399, 21.893], [5.014, 3.489, 17.656], [4.357, 1.069, 12.771], [9.029, 4.296, 16.203], [6.754, 1.812, 17.476], [7.736, 4.482, 15.058], [2.259, 5.478, 13.125], [1.568, 4.432, 19.556], [5.283, 2.579, 14.033], [2.007, 6.799, 16.458], [3.175, 5.68, 11.565], [10.049, 8.214, 13.026], [1.385, 3.557, 13.701], [3.723, 5.808, 14.198], [8.366, 3.241, 17.477], [5.198, 5.051, 15.14], [4.25, 7.448, 14.536], [7.46, 2.665, 13.397], [6.868, 3.308, 19.735], [9.697, 5.428, 17.486], [9.569, 3.329, 12.919]]}, "run_times": ["melt and quench of 2 cells with the learned potential PET-MAD, 64 runs (164 atoms): 1,995 to 9,779 s each on 4 vCPUs (AMD EPYC, Intel Xeon).", "r²SCAN relaxation, 128 runs (164 atoms): 112 to 1,323 s each on 16 vCPUs (AMD EPYC, Intel Xeon).", "HSE06 single point, 4 runs (164 atoms): 465 to 847 s each on 16 vCPUs (AMD EPYC, Intel Xeon)."]}